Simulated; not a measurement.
{"about": "The threshold displacement energy is the least kinetic energy that one atom of a crystal has to be given for a defect to be left behind. It decides which ions and electrons damage the crystal in plasma etching, ion implantation and electron microscopy, and it depends strongly on the direction of the kick.", "case": "S, bonded to 3 Mo, in MoS2 (2H structure), kicked in one direction (random direction 6, along [0.8 −1 0.2 −0.14], 60° from pointing at a bonded neighbour)", "series": ["Displacing S, bonded to 3 Mo, in MoS2 (2H structure), as the kick's direction (indexed in hexagonal axes) changes", "Displacing an atom X, bonded to 3 A, in crystals AX2 of the 2H structure, with the kick's direction fixed (random direction 6, along [0.8 −1 0.2 −0.14], 60° from pointing at a bonded neighbour), as the crystal changes"], "method": "Born–Oppenheimer molecular dynamics in r²SCAN, in VASP (plane waves to 300 eV, the PAW files Mo_pv, S, the Γ point alone, no spin, and Gaussian smearing of 0.1 eV), in a cell of 150 atoms at the lattice constants of r²SCAN+rVV10. One atom of the relaxed crystal is given the kick, and our own velocity Verlet integrator moves the atoms on VASP's forces. Friction on the half of the atoms that lie farthest from the kick stands in for the rest of the crystal. A trajectory ends once every atom is back on a site of its own element, though not necessarily its first one, or once the damage has stopped changing. What is left is then relaxed, and counts as damage if an atom is still out of place and the cell lies over 0.5 eV above the perfect one. The kick is raised in strides of 20%, or more while no atom gets far, and the first stride that leaves damage is halved. Where an atom first went over 1.8 bonds and came back, at under two thirds of the threshold, the kicks 9.5% on either side are tried too. This is the bulk crystal, in which the next layer stops an atom that would leave a monolayer.", "limits": "The nuclei are classical and start at rest, with no thermal or zero-point motion, which would blur the threshold. The electrons stay in their lowest state without spin, so excited states and doping play no part. The cell as a whole is neutral, though a vacancy and an interstitial in it can take opposite charges. Damage counts as lasting if it's still there at the end, however small the barrier to its healing, so much of it may not survive at room temperature. A stronger kick doesn't always leave more damage, and a narrow window of damage can be missed between the kicks that were tried, or below them.", "tests_of_the_method": "The cell's size, the friction and the rules for ending a trajectory were tested without DFT, on 180 thresholds in eight classical models of Si, diamond, SiC, GaN, CdTe, quartz and MgO, against longer runs in cells of about 4,000 atoms with no friction, and with the damage relaxed in both. Of the thresholds for any damage, 60% were the same and 86% within 20%, but 8% differed by over a factor of 1.5, and those for a vacancy and an interstitial did about as well. In the same models a search in steps of 9.5% found a lower window of damage in a tenth of the cases, a median 30% lower. The PAW files' errors at short range are from two free atoms' energy in r²SCAN, in VASP at 400 eV, less that with all electrons, in PySCF. Of 24 relaxed vacancy–interstitial pairs that were drawn at random (in Al2O3, AlN, GaAs, Ge, MgO, Si3N4, SiC, SiGe, SiO2), and run for 0.5 ps at about 250 K, 24 lasted. ", "lab_check": "In crystals of this sort these thresholds haven't been checked against measurements. In oxides, the same method's least thresholds for O came out 60% and 72% under two measured ones.", "crystal_in_r²SCAN": {"name": "MoS2 (2H structure)", "axes_in_which_directions_are_indexed_Å": {"a": [3.173, 0.0, 0.0], "b": [-1.587, 2.748, 0.0], "c": [0.0, 0.0, 12.435]}, "volume_per_atom_Å³": 18.07, "masses_Da": {"Mo": 95.95, "S": 32.06}, "shortest_distance_between_the_supercell's_images_Å": 15.0, "the_struck_atom's_bonds_Å": {"Mo": [2.4, 2.4, 2.4]}, "note": "The cell, and so its axes and volume, are r²SCAN+rVV10's.", "the_struck_atom's_Bader_charge": -0.61, "mean_Bader_charges": {"Mo": 1.22, "S": -0.61}}, "direction": {"name": "random direction 6, along [0.8 −1 0.2 −0.14], 60° from pointing at a bonded neighbour", "unit_vector": [0.72, -0.617, -0.317], "atoms_near_its_line": [{"element": "Mo", "ahead_Å": 1.21, "aside_Å": 2.07}, {"element": "S", "ahead_Å": 2.28, "aside_Å": 2.2}, {"element": "S", "ahead_Å": 2.7, "aside_Å": 2.4}, {"element": "S", "ahead_Å": 2.84, "aside_Å": 1.42}]}, "threshold_displacement_energy_in_r²SCAN": {"for_any_lasting_damage": {"eV": 12.5, "between_eV": [11.9, 13.1]}, "for_a_vacancy_and_an_interstitial": {"eV": 12.5, "between_eV": [11.9, 13.1]}, "about": "Each is the middle of the two kicks that it lies between. The second needs an empty site: one that is left over when as many sites as possible are each given an atom of their own, within 0.8 of their shortest bond, or 0.65 for an atom of another element that has a nearer site. The second is usually sought up to three times the first, or 153 eV. The first also counts switched bonds and swapped atoms, if they cost over 0.5 eV. Either counts damage among any of the crystal's elements, and not only the struck one."}, "kicks_tried_in_r²SCAN": [{"kick_eV": 6.91, "outcome": "no damage: the crystal healed", "farthest_move_of_the_struck_atom_Å": 1.64, "most_kinetic_energy_of_another_atom_eV": 1.2, "fs": 133, "steps": 42, "drift_in_energy_as_percent_of_the_kick": -0.5}, {"kick_eV": 8.29, "outcome": "no damage: the crystal healed", "farthest_move_of_the_struck_atom_Å": 2.9, "most_kinetic_energy_of_another_atom_eV": 0.9, "fs": 515, "steps": 119, "drift_in_energy_as_percent_of_the_kick": 0.1}, {"kick_eV": 9.95, "outcome": "no damage: the crystal healed", "farthest_move_of_the_struck_atom_Å": 3.37, "most_kinetic_energy_of_another_atom_eV": 0.6, "fs": 381, "steps": 97, "drift_in_energy_as_percent_of_the_kick": -0.7}, {"kick_eV": 11.9, "outcome": "no damage: the crystal healed", "farthest_move_of_the_struck_atom_Å": 3.83, "most_kinetic_energy_of_another_atom_eV": 1.1, "fs": 496, "steps": 125, "drift_in_energy_as_percent_of_the_kick": -1.4}, {"kick_eV": 13.1, "outcome": "damage (empty sites: 1 S; atoms between sites or sharing one: 1 S)", "farthest_move_of_the_struck_atom_Å": 5.89, "most_kinetic_energy_of_another_atom_eV": 0.7, "stored_energy_eV": 6.0, "fs": 533, "steps": 125, "drift_in_energy_as_percent_of_the_kick": -1.6}, {"kick_eV": 14.3, "outcome": "damage (empty sites: 1 S; atoms between sites or sharing one: 1 S)", "farthest_move_of_the_struck_atom_Å": 5.8, "most_kinetic_energy_of_another_atom_eV": 1.0, "stored_energy_eV": 6.0, "fs": 533, "steps": 128, "drift_in_energy_as_percent_of_the_kick": -1.3}], "course_of_the_weakest_damaging_kick_in_r²SCAN": {"kick_eV": 13.1, "columns": ["fs", "the struck atom's distance from its site, Å", "its kinetic energy, eV", "the cell's potential energy, eV"], "rows": [[3.82, 0.34, 12.47, 0.63], [5.12, 0.45, 12.03, 1.07], [7.79, 0.67, 10.93, 2.16], [12.08, 1.0, 9.04, 3.99], [18.51, 1.44, 6.94, 5.9], [27.61, 1.99, 5.6, 6.84], [39.86, 2.64, 4.52, 7.26], [58.88, 3.49, 2.3, 9.8], [89.54, 4.1, 0.45, 10.27], [132.98, 4.46, 0.99, 8.55], [198.81, 5.8, 0.23, 9.79], [294.36, 5.32, 0.11, 8.78], [442.99, 4.73, 0.04, 8.43]], "highest_potential_energy": {"eV": 10.5, "as_percent_of_the_kick": 80, "fs": 100.2, "the_struck_atom's_distance_from_its_site_Å": 4.14}, "most_kinetic_energy_of_another_atom": {"element": "S", "eV": 0.73, "fs": 172.9}, "closest_approaches_Å": {"Mo–Mo": 2.94, "Mo–S": 2.08, "S–S": 1.8}, "error_of_the_PAW_files_for_two_free_atoms_that_close_as_percent_of_the_kick": {"Mo–S": -0.2, "S–S": -0.8}}, "what_it_leaves_in_r²SCAN": {"kick_eV": 13.1, "the_struck_atom_ends": "between sites, 5.0 Å from its start", "empty_sites": [{"element": "S", "from_the_struck_atom's_site_Å": 0.0}], "atoms_out_of_place": 1, "those_atoms": [{"atom": "the struck S (number 2)", "moved_Å": 5.02, "nearest_site": "S", "from_that_site_Å": 1.38, "from_the_nearest_empty_site_or_its_periodic_image_Å": 5.02, "neighbours_Å": [["S", 1.87]]}], "atoms_that_took_a_like_atom's_site": 0, "stored_energy_eV": 6.0, "stored_as_percent_of_the_kick": 46}, "energies_by_method": {"about": "Single points in VASP, without spin, on the r²SCAN structures from the kick of 13.1 eV, each less the perfect cell's energy in the same method. They show how far the methods agree on the energies behind the threshold, and aren't thresholds themselves.", "potential_energy_of_its_highest_frame": {"r²SCAN": {"eV": 10.5}, "PBEsol": {"eV": 9.72, "percent_over_r²SCAN": -7.4}, "RPBE": {"eV": 9.99, "percent_over_r²SCAN": -4.9}, "HSE06": {"eV": 10.81, "percent_over_r²SCAN": 2.9}, "with_other_settings": {"r²SCAN on four k-points": {"eV": 10.49, "percent_over_r²SCAN": -0.1}}, "the_methods_agree_on_its_sign": true}, "energy_stored_in_the_relaxed_damage": {"r²SCAN": {"eV": 6.0}, "PBEsol": {"eV": 5.55, "percent_over_r²SCAN": -7.5}, "RPBE": {"eV": 5.84, "percent_over_r²SCAN": -2.7}, "HSE06": {"eV": 6.06, "percent_over_r²SCAN": 0.9}, "with_other_settings": {"r²SCAN on four k-points": {"eV": 6.0, "percent_over_r²SCAN": 0.0}}, "the_methods_agree_on_its_sign": true}, "spin": "In r²SCAN, a start from parallel moments on the atoms around the damage finds no lower state with spin."}, "projectiles_from_r²SCAN's_threshold_for_any_damage": {"about": "The least energy with which each could hand a free atom of this element 12.5 eV, in one head-on collision. These aren't a real ion's thresholds: it loses energy on its way in and pushes on several atoms at once, but in a compound can hand on more by way of another element's atom.", "ions_eV": {"H": 106.0, "He": 31.7, "B": 16.6, "F": 13.4, "Ar": 12.7, "As": 14.9, "Xe": 19.8}, "electron_keV": 158.0}, "structures": {"about": "Lengths are in Å, positions are Cartesian, and atoms are counted from 0.", "primitive_cell": {"symbols": ["Mo", "Mo", "S", "S", "S", "S"], "cell": [[3.1732, 0.0, 0.0], [-1.5866, 2.7481, 0.0], [0.0, 0.0, 12.4355]], "positions": [[0.0, 1.832, 3.1089], [1.5866, 0.916, 9.3266], [0.0, 1.832, 7.7709], [1.5866, 0.916, 4.6646], [1.5866, 0.916, 1.5531], [0.0, 1.832, 10.8823]]}, "struck_atom_of_the_primitive_cell": 2, "supercell_in_primitive_vectors": [[3, 2, -1], [2, 3, 1], [5, 0, 0]], "struck_atom_of_the_supercell": {"number": 2, "starts_at": [0.0, 1.832, 7.773]}, "supercell_after_the_kick_of_13.1_eV": {"symbols": ["Mo", "Mo", "S", "S", "S", "S", "Mo", "Mo", "S", "S", "S", "S", "Mo", "Mo", "S", "S", "S", "S", "Mo", "Mo", "S", "S", "S", "S", "Mo", "Mo", "S", "S", "S", "S", "Mo", "Mo", "S", "S", "S", "S", "Mo", "Mo", "S", "S", "S", "S", "Mo", "Mo", "S", "S", "S", "S", "Mo", "Mo", "S", "S", "S", "S", "Mo", "Mo", "S", "S", "S", "S", "Mo", "Mo", "S", "S", "S", "S", "Mo", "Mo", "S", "S", "S", "S", "Mo", "Mo", "S", "S", "S", "S", "Mo", "Mo", "S", "S", "S", "S", "Mo", "Mo", "S", "S", "S", "S", "Mo", "Mo", "S", "S", "S", "S", "Mo", "Mo", "S", "S", "S", "S", "Mo", "Mo", "S", "S", "S", "S", "Mo", "Mo", "S", "S", "S", "S", "Mo", "Mo", "S", "S", "S", "S", "Mo", "Mo", "S", "S", "S", "S", "Mo", "Mo", "S", "S", "S", "S", "Mo", "Mo", "S", "S", "S", "S", "Mo", "Mo", "S", "S", "S", "S", "Mo", "Mo", "S", "S", "S", "S"], "cell": [[6.3464, 5.4961, -12.4355], [1.5866, 8.2442, 12.4355], [15.8659, 0.0, 0.0]], "positions": [[0.0, 1.85, 3.02], [1.54, 0.95, 9.52], [3.03, -1.77, 6.04], [1.59, 0.86, 4.51], [1.56, 1.01, 1.39], [-0.03, 1.85, 11.02], [3.17, 1.83, 3.0], [4.76, 0.92, 9.43], [3.09, 1.8, 7.88], [4.74, 0.87, 4.53], [4.78, 1.0, 1.41], [3.17, 1.84, 11.0], [1.58, 4.58, 3.09], [3.15, 3.64, 9.39], [1.55, 4.48, 7.82], [3.16, 3.62, 4.62], [3.17, 3.71, 1.52], [1.56, 4.59, 10.92], [6.34, 1.84, 3.05], [7.94, 0.91, 9.35], [6.32, 1.81, 7.82], [7.91, 0.91, 4.62], [7.96, 0.93, 1.52], [6.38, 1.85, 10.92], [4.76, 4.58, 3.1], [6.35, 3.65, 9.34], [4.73, 4.54, 7.8], [6.34, 3.65, 4.65], [6.35, 3.7, 1.54], [4.77, 4.58, 10.89], [3.17, 7.33, 3.12], [4.76, 6.4, 9.33], [3.17, 7.31, 7.77], [4.76, 6.41, 4.67], [4.75, 6.42, 1.56], [3.17, 7.32, 10.86], [9.52, 1.84, 3.1], [11.13, 0.91, 9.33], [9.53, 1.82, 7.78], [11.11, 0.92, 4.66], [11.1, 0.92, 1.55], [9.54, 1.83, 10.88], [7.93, 4.58, 3.11], [9.53, 3.65, 9.33], [7.94, 4.57, 7.78], [9.52, 3.67, 4.66], [9.52, 3.67, 1.56], [7.95, 4.56, 10.88], [6.34, 7.33, 3.1], [7.94, 6.4, 9.34], [6.36, 7.33, 7.79], [7.95, 6.43, 4.65], [7.91, 6.4, 1.54], [6.34, 7.31, 10.88], [4.75, 10.08, 3.1], [6.35, 9.16, 9.36], [4.79, 10.09, 7.79], [6.38, 9.19, 4.62], [6.3, 9.14, 1.53], [4.75, 10.07, 10.89], [12.69, 1.84, 3.09], [14.33, 0.94, 9.44], [12.8, 1.82, 7.82], [14.3, 0.91, 4.6], [14.25, 0.93, 1.5], [12.7, 1.81, 10.93], [11.11, 4.58, 3.1], [12.73, 3.64, 9.36], [11.14, 4.57, 7.8], [12.7, 3.66, 4.66], [12.69, 3.67, 1.55], [11.12, 4.55, 10.89], [9.51, 7.33, 3.05], [11.12, 6.4, 9.36], [9.53, 7.35, 7.82], [11.11, 6.44, 4.62], [11.11, 6.39, 1.52], [9.52, 7.28, 10.93], [7.93, 10.08, 3.0], [9.52, 9.14, 9.43], [7.97, 10.12, 7.87], [9.56, 9.21, 4.53], [9.46, 9.1, 1.42], [7.91, 10.05, 10.97], [6.33, 12.82, 3.03], [7.92, 11.93, 9.48], [6.42, 12.88, 7.86], [7.98, 11.94, 4.51], [7.83, 11.89, 1.4], [6.3, 12.85, 10.97], [14.28, 4.58, 3.1], [15.87, 3.6, 9.42], [14.33, 4.5, 7.82], [15.87, 3.64, 4.63], [15.86, 3.7, 1.52], [14.3, 4.57, 10.92], [12.7, 7.33, 3.05], [14.29, 6.39, 9.35], [12.7, 7.33, 7.82], [14.26, 6.42, 4.64], [14.3, 6.4, 1.53], [12.71, 7.28, 10.93], [11.1, 10.01, 2.86], [12.71, 9.13, 9.43], [11.11, 10.04, 7.95], [12.65, 9.2, 4.53], [12.75, 9.1, 1.42], [11.12, 10.05, 11.0], [9.45, 12.87, 2.83], [11.11, 11.91, 9.48], [9.44, 12.92, 8.0], [11.09, 11.92, 4.17], [11.11, 11.91, 1.32], [9.52, 12.84, 11.05], [15.86, 7.33, 3.1], [17.45, 6.39, 9.32], [15.86, 7.32, 7.78], [17.44, 6.41, 4.66], [17.46, 6.42, 1.55], [15.88, 7.31, 10.88], [14.27, 10.08, 3.01], [15.87, 9.15, 9.34], [14.26, 10.08, 7.84], [15.83, 9.18, 4.62], [15.9, 9.14, 1.52], [14.32, 10.05, 10.95], [12.75, 12.86, 2.87], [14.3, 11.9, 9.42], [12.72, 12.84, 7.94], [14.22, 11.93, 4.53], [14.36, 11.89, 1.42], [12.73, 12.83, 11.0], [17.45, 10.08, 3.1], [19.04, 9.15, 9.32], [17.45, 10.07, 7.78], [19.04, 9.17, 4.66], [19.03, 9.15, 1.56], [17.47, 10.07, 10.88], [15.87, 12.82, 3.05], [17.47, 11.9, 9.33], [15.85, 12.81, 7.81], [17.43, 11.92, 4.64], [17.48, 11.9, 1.53], [15.91, 12.83, 10.92], [19.03, 12.83, 3.1], [20.64, 11.92, 9.35], [19.06, 12.82, 7.78], [20.65, 11.92, 4.64], [20.59, 11.9, 1.53], [19.04, 12.82, 10.89]]}}, "run_times": ["r²SCAN+rVV10 relaxation of the crystal's own cell in VASP (6 atoms): 153 s on 16 vCPUs (AMD EPYC).", "r²SCAN relaxation in VASP (150 atoms): 508 s on 32 vCPUs (AMD EPYC).", "a leg of a r²SCAN trajectory in VASP, 10 runs (150 atoms): 1,080 to 3,685 s each on 32 vCPUs (AMD EPYC, Intel Xeon).", "r²SCAN relaxation after a trajectory, in VASP, 2 runs (150 atoms): 357 to 387 s each on 32 vCPUs (AMD EPYC, Intel Xeon).", "single points in VASP (r²SCAN, PBEsol, RPBE), 3 runs (150 atoms): 220 to 395 s each on 32 vCPUs (AMD EPYC, Intel Xeon).", "single point in VASP (r²SCAN), 4 runs (150 atoms): 381 to 853 s each on 32 vCPUs (AMD EPYC).", "single points in VASP (r²SCAN, HSE06), 3 runs (150 atoms): 2,572 to 3,038 s each on 32 vCPUs (AMD EPYC).", "r²SCAN single point in VASP, with Bader's charges by critic2 (150 atoms): 210 s on 32 vCPUs (AMD EPYC)."]}